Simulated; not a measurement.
{"formula": "ZrMn2CP", "space_group": "Cmcm", "property": "plasma frequency and Fermi velocity", "method": {"name": "r²SCAN", "program": "The DFT code and BoltzTraP2 26.3.1", "known_error": "In our tests on 28 metals, its plasma frequencies missed the measured ones by 13% in the median and were mostly too high, most of all in the magnets Fe and FeSn, at 1.7 and 2.6 times the measured."}, "notes": ["BoltzTraP2 interpolated the bands from 2470 irreducible k-points. The sums over the Fermi surface are at 300 K, without spin–orbit coupling. The plasma frequency is Drude's, unscreened. All electrons are taken to have one mean free path λ, which isn't calculated. Correlations that make electrons heavier are left out.", "These are the figures of the magnetic order that is given, and can change much with that order.", "The remaining notes are on the crystal's structure and ground state.", "r²SCAN can give a metal moments that are too large, or that the real one lacks, and can choose the wrong order."], "values": {"plasma_frequency_eV": 2.19, "rms_fermi_velocity_1e5_m_per_s": 2.11, "resistivity_times_mean_free_path_1e-16_ohm_m2": 24.4, "lowest_plasma_frequency_eV": 1.6, "highest_plasma_frequency_eV": 2.67, "resistivity_times_mean_free_path_along_best_axis_1e-16_ohm_m2": 16.8, "resistivity_times_mean_free_path_along_worst_axis_1e-16_ohm_m2": 39.9}, "structure": {"cell": {"a": 3.436, "b": 10.865, "c": 6.766}, "sites": [["Zr", "4c", 0, 0.4681, 0.25], ["Mn", "8f", 0, 0.1669, 0.0553], ["C", "4a", 0, 0, 0], ["P", "4c", 0, 0.7411, 0.25]], "relaxed_in": "r²SCAN", "starting_structure": "a calculated one, made by putting other elements into a structure from the Materials Project or the Crystallography Open Database and relaxing it with the learned potential PET-OMat"}, "ground_state": {"method": "r²SCAN", "program": "dft", "energy_above_hull_meV_per_atom": 66, "magnetic_order": "antiferromagnetic"}, "notes_on_the_results": {"notes": ["The plasma frequency is 2.67 eV along c, 2.17 along b and 1.60 along a, with a root mean square of 2.19. On their own k-mesh, these sums have 0.52 states per eV and atom at the Fermi level.", "The resistivity times λ is 16.8 × 10⁻¹⁶ Ω m² along c, 26.0 along b and 39.9 along a, with a harmonic mean of 24.4."]}, "run_times": {"this_property": ["r²SCAN single point with band energies, 14 runs (20 atoms, 336 k-points, spin-polarised): from 33 s (bands at 66 k-points) to 70 s (bands at 495 k-points) on 16 vCPUs (AMD EPYC), summing to 14 min.", "BoltzTraP2, band interpolation and Boltzmann transport, 5 runs (20 atoms, 16 bands): from 3 s (66 irreducible k-points) to 38 s (2,470 irreducible k-points) on 4 vCPUs (AMD EPYC), summing to 58 s.", "Together these used 3.8 vCPU-hours."]}}